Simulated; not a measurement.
{"material": "amorphous SiO₂/largely crystalline HfO₂ with an oxide layer of 50% Hg and 50% Yb", "family": "dipole layers between amorphous silica and largely crystalline hafnia", "design": {"dopant": "Yb", "codopant": "Hg", "share": 50}, "added_cations_1e14_per_cm2": {"Hg": 3.63, "Yb": 3.63}, "method": "Learned potentials made this structure. NEP89 quenched the two films, and PET-MAD relaxed them, and then, with every mass set to 25 u, melted the middle of the stack at 5000 K, held it at 3200 K for 4.5 ps, cooled it to 1400 K in 9 ps and then to 100 K, and relaxed it. r²SCAN in VASP at 420 eV (PAW, Γ point, dipole correction) then relaxed it for up to 12 steps, towards 0.12 eV/Å. Atoms tagged 0 stayed where the potentials put them, and those tagged 2 moved as one body. A threshold shift is the vacuum step of a blank, which is the same stack with a layer of HfO₂, less this stack's. The learned potential is poor for open 4f shells, so it melted Lu in place of Yb, and only the DFT relaxation tells the two apart. There Yb is trivalent, with its 4f electrons held in the core, so their levels are left out of the gap. Our DFT code has no PAW file of Eu, Gd or Yb with 4f in the core, so VASP calculated these cells. The undoped ones are our DFT code's.", "check_against_measurements": "This method missed its check: for six elements, differences between mean shifts were 0.32 V off, where 0.25 was allowed and predicting no change gives 0.44. That supports a large change's direction, and not its size. The other quantities are unchecked. No measured shift was compared for Hg. No measured shift was compared for Yb.", "limits": "There is no silicon channel, gate metal or fixed charge, and the layer was put at the interface by hand. The potentials have no explicit long-range electrostatics. PET-MAD's energies favour large dipoles more than r²SCAN's do, so it probably exaggerates differences between layers. The slab's free faces can set its gap. The melt's height is fixed by an assumed volume for each oxide, which the added thickness mostly repeats.", "note": "This is one small glass. Its step scatters from glass to glass by 0.6 to 1.2 V, depending on the layer, so only the mean of many is a prediction. A state's shares are of its weight inside VASP's PAW spheres, and another division would give other shares.", "zero_of_the_shifts": "The blank only adds HfO₂ to HfO₂, which should shift nothing, yet its vacuum step lies 0.26 ± 0.05 V from that of the stack with no layer, for an unknown cause. So the zero of these shifts is unsure by about that much, and those from the blank were mostly more negative than the measured ones.", "left_out_of_the_mean_because": "the gap was under 0.2 eV", "r2SCAN": {"vacuum_step_hafnia_less_silica_eV": 0.346, "slab_gap_eV": 0.015, "highest_filled_state_shares": {"O": 0.35, "Si": 0.01, "Hf": 0.0, "Yb": 0.01, "Hg": 0.63}, "lowest_empty_state_shares": {"O": 0.91, "Si": 0.0, "Hf": 0.06, "Yb": 0.01, "Hg": 0.01}, "threshold_shift_V": -1.322, "largest_force_left_eV_per_angstrom": 0.263, "dopants": {"Hg": {"effective_coordination_number": 4.26, "oxygen_bond_angstrom": 2.347, "share_of_its_oxygens_on_Si": 0.78, "share_of_its_oxygens_on_Hf": 0.28}, "Yb": {"effective_coordination_number": 5.12, "oxygen_bond_angstrom": 2.202, "share_of_its_oxygens_on_Si": 0.29, "share_of_its_oxygens_on_Hf": 0.71}}, "Si_O_Si_bridges": 43, "oxygens_on_one_Si": 10, "O_O_bonds": 0}, "structure_from_the_learned_potentials": {"cell_angstrom": [10.5, 10.5, 29.0], "elements": "O O O O O O Si O Si Si Si O O O O O Si Si Si O O O O O O Si Si Si O O O Si O O O O Si O O O O Si O O O O Si Si O O Si Si O O Si O O O O O Si Si Si Si O O O Si O O O Si O O Hf O O Hf O Hf O O O Hf O Hf O O O O Hf O Hf Hf Hf Hf O O O O O O Hf O O O Hf O Hf O O O O Hf O O Hf Hf O O O Hf O O Hf O Hf O O O Hf Hf O O O Hf Hf O O O O Hf O O O Yb O O Hg Yb O Yb O Hg Hg O O Hg O O Yb O", "tags": "101110011011010001010010011000100001011110010000100011110011111001010101211122122221221112212111211211222111121122221212211221122111221221112221111111111111111111", "positions_angstrom": [[7.88, 2.034, 10.339], [5.072, 6.774, 6.474], [5.149, 5.835, 10.61], [10.254, 3.288, 12.007], [10.096, 0.676, 12.178], [7.881, 7.636, 6.137], [1.552, 8.604, 6.48], [3.842, 3.597, 10.356], [4.662, 4.725, 9.44], [4.148, 9.952, 6.312], [7.199, 1.659, 11.815], [2.632, 8.248, 14.857], [2.979, 3.093, 6.381], [3.182, 0.351, 14.598], [3.766, 5.393, 8.204], [9.77, 1.144, 8.569], [4.413, 2.364, 6.613], [5.998, 9.344, 12.199], [8.202, 1.289, 8.973], [5.749, 2.357, 11.699], [1.189, 4.68, 7.963], [5.832, 3.13, 6.305], [1.979, 10.133, 12.323], [2.469, 7.542, 7.344], [9.342, 5.638, 5.416], [0.578, 7.056, 11.551], [3.267, 0.327, 13.024], [9.357, 4.074, 5.863], [6.7, 7.83, 8.329], [0.802, 9.751, 7.343], [0.954, 6.631, 9.981], [0.252, 5.694, 8.824], [4.373, 0.968, 5.765], [9.897, 6.681, 7.824], [2.63, 5.498, 5.881], [7.896, 4.664, 11.57], [3.447, 0.871, 8.766], [8.142, 2.209, 12.999], [0.699, 10.013, 9.998], [3.233, 5.792, 14.272], [10.115, 5.909, 12.116], [7.42, 2.819, 6.585], [1.883, 1.278, 8.583], [10.382, 2.1, 14.471], [0.444, 3.66, 5.775], [4.423, 2.023, 8.201], [1.805, 4.212, 6.506], [0.62, 0.262, 8.582], [6.08, 4.339, 8.836], [3.784, 10.035, 7.905], [9.432, 7.019, 6.284], [6.34, 7.835, 6.751], [3.426, 9.603, 17.753], [9.667, 4.825, 9.749], [7.276, 8.709, 9.646], [10.451, 8.518, 11.84], [8.34, 2.939, 5.177], [7.462, 1.465, 7.518], [1.911, 7.033, 12.492], [3.914, 0.884, 10.3], [4.221, 2.236, 11.19], [9.48, 4.585, 11.449], [2.008, 6.962, 14.148], [3.541, 6.37, 6.929], [8.438, 3.956, 7.261], [5.972, 8.892, 10.621], [2.795, 9.296, 5.607], [9.785, 2.063, 13.013], [5.598, 9.187, 6.187], [7.806, 10.181, 9.24], [0.24, 7.899, 5.74], [0.545, 10.008, 11.616], [7.801, 3.175, 21.805], [0.887, 0.043, 18.918], [8.085, 6.844, 19.594], [6.056, 1.922, 16.011], [7.8, 10.176, 21.806], [3.962, 1.421, 22.302], [1.899, 1.339, 16.561], [1.297, 6.67, 23.397], [7.845, 1.423, 23.762], [10.329, 6.672, 22.004], [10.328, 3.172, 22.006], [2.218, 3.198, 19.615], [2.592, 4.921, 23.774], [1.297, 3.17, 23.398], [6.297, 8.073, 13.126], [3.945, 6.419, 18.014], [0.537, 2.716, 18.62], [7.844, 4.923, 23.761], [6.552, 3.17, 23.392], [9.164, 8.568, 20.162], [9.214, 4.921, 22.29], [7.305, 3.637, 16.464], [2.449, 6.529, 19.541], [2.599, 10.018, 19.652], [0.151, 1.421, 23.818], [6.917, 3.539, 18.425], [5.374, 4.534, 16.492], [5.405, 1.42, 23.823], [6.684, 8.449, 19.767], [4.558, 9.97, 12.557], [1.298, 10.17, 23.398], [0.15, 4.922, 23.82], [2.551, 6.674, 21.816], [4.01, 4.873, 20.188], [5.232, 4.745, 18.539], [8.143, 5.398, 15.469], [10.284, 5.792, 16.557], [10.327, 10.17, 22.007], [6.257, 0.443, 18.604], [1.387, 4.94, 20.005], [5.075, 10.171, 22.01], [6.551, 6.67, 23.391], [2.592, 1.424, 23.775], [5.404, 8.42, 23.823], [10.359, 8.931, 18.351], [9.215, 1.421, 22.29], [8.875, 1.33, 20.216], [2.55, 3.175, 21.815], [7.802, 6.675, 21.805], [2.289, 9.801, 16.126], [1.458, 6.232, 17.585], [2.592, 8.423, 23.772], [3.964, 8.42, 22.301], [3.834, 8.351, 20.133], [7.708, 10.196, 19.758], [5.404, 4.92, 23.823], [7.844, 8.422, 23.76], [6.493, 6.278, 18.55], [0.178, 2.463, 16.519], [7.068, 0.288, 16.843], [0.15, 8.42, 23.82], [5.076, 3.171, 22.01], [7.064, 0.082, 12.165], [6.552, 10.17, 23.392], [9.215, 8.421, 22.29], [9.284, 4.129, 17.24], [3.366, 3.654, 17.992], [8.624, 9.981, 17.953], [5.076, 6.67, 22.009], [3.962, 4.92, 22.302], [2.55, 10.177, 21.816], [0.633, 6.504, 14.836], [3.343, 1.907, 12.507], [7.396, 5.666, 9.846], [8.93, 5.101, 20.185], [6.198, 9.096, 16.482], [4.005, 1.893, 16.405], [2.977, 5.159, 16.457], [0.511, 9.124, 16.491], [5.225, 8.239, 18.245], [9.33, 7.042, 17.943], [3.414, 8.206, 10.147], [4.288, 5.873, 12.481], [8.551, 1.882, 16.573], [1.09, 4.149, 16.059], [7.252, 6.813, 14.384], [3.321, 1.409, 20.092], [8.227, 7.593, 10.254], [8.983, 3.223, 19.29], [1.342, 8.172, 19.555]]}, "structure_after_r2SCAN": {"cell_angstrom": [10.5, 10.5, 29.0], "elements": "O O O O O O Si O Si Si Si O O O O O Si Si Si O O O O O O Si Si Si O O O Si O O O O Si O O O O Si O O O O Si Si O O Si Si O O Si O O O O O Si Si Si Si O O O Si O O O Si O O Hf O O Hf O Hf O O O Hf O Hf O O O O Hf O Hf Hf Hf Hf O O O O O O Hf O O O Hf O Hf O O O O Hf O O Hf Hf O O O Hf O O Hf O Hf O O O Hf Hf O O O Hf Hf O O O O Hf O O O Yb O O Hg Yb O Yb O Hg Hg O O Hg O O Yb O", "tags": "101110011011010001010010011000100001011110010000100011110011111001010101211122122221221112212111211211222111121122221212211221122111221221112221111111111111111111", "positions_angstrom": [[7.888, 2.045, 10.329], [5.072, 6.774, 6.474], [5.147, 5.862, 10.585], [10.274, 3.292, 11.971], [10.117, 0.687, 12.132], [7.881, 7.636, 6.137], [1.552, 8.604, 6.48], [3.849, 3.601, 10.341], [4.667, 4.732, 9.436], [4.148, 9.952, 6.312], [7.21, 1.681, 11.806], [2.672, 8.273, 14.837], [2.979, 3.093, 6.381], [3.198, 0.364, 14.596], [3.766, 5.393, 8.204], [9.77, 1.144, 8.569], [4.413, 2.364, 6.613], [6.013, 9.361, 12.195], [8.202, 1.289, 8.973], [5.757, 2.374, 11.685], [1.189, 4.68, 7.963], [5.832, 3.13, 6.305], [2.0, 10.128, 12.299], [2.469, 7.542, 7.344], [9.342, 5.638, 5.416], [0.588, 7.061, 11.546], [3.274, 0.327, 13.024], [9.357, 4.074, 5.863], [6.7, 7.83, 8.329], [0.802, 9.751, 7.343], [0.966, 6.639, 9.973], [0.252, 5.694, 8.824], [4.373, 0.968, 5.765], [9.897, 6.681, 7.824], [2.63, 5.498, 5.881], [7.907, 4.677, 11.548], [3.447, 0.871, 8.766], [8.176, 2.22, 12.977], [0.719, 9.991, 9.982], [3.231, 5.798, 14.272], [10.136, 5.905, 12.1], [7.42, 2.819, 6.585], [1.883, 1.278, 8.583], [10.436, 2.106, 14.428], [0.444, 3.66, 5.775], [4.423, 2.023, 8.201], [1.805, 4.212, 6.506], [0.62, 0.262, 8.582], [6.084, 4.347, 8.829], [3.784, 10.035, 7.905], [9.432, 7.019, 6.284], [6.34, 7.835, 6.751], [3.427, 9.597, 17.726], [9.68, 4.825, 9.74], [7.282, 8.715, 9.637], [10.452, 8.518, 11.828], [8.34, 2.939, 5.177], [7.462, 1.465, 7.518], [1.915, 7.051, 12.495], [3.93, 0.885, 10.291], [4.227, 2.242, 11.184], [9.492, 4.586, 11.434], [2.026, 6.988, 14.156], [3.541, 6.37, 6.929], [8.438, 3.956, 7.261], [5.974, 8.904, 10.61], [2.795, 9.296, 5.607], [9.818, 2.066, 12.978], [5.598, 9.187, 6.187], [7.799, 10.182, 9.227], [0.24, 7.899, 5.74], [0.561, 10.002, 11.601], [7.769, 3.166, 21.756], [0.874, 0.064, 18.893], [8.064, 6.84, 19.584], [6.1, 1.937, 15.94], [7.768, 10.167, 21.757], [3.93, 1.412, 22.254], [1.837, 1.316, 16.527], [1.265, 6.662, 23.349], [7.812, 1.414, 23.714], [10.297, 6.664, 21.955], [10.296, 3.163, 21.957], [2.292, 3.178, 19.609], [2.56, 4.912, 23.725], [1.265, 3.162, 23.349], [6.343, 8.077, 13.089], [3.927, 6.41, 17.992], [0.569, 2.662, 18.644], [7.812, 4.914, 23.712], [6.519, 3.161, 23.343], [9.141, 8.568, 20.116], [9.182, 4.913, 22.241], [7.312, 3.637, 16.459], [2.436, 6.555, 19.51], [2.603, 10.009, 19.619], [0.119, 1.412, 23.769], [6.914, 3.538, 18.4], [5.396, 4.549, 16.48], [5.373, 1.411, 23.775], [6.685, 8.464, 19.685], [4.569, 9.976, 12.548], [1.265, 10.161, 23.349], [0.118, 4.913, 23.771], [2.519, 6.665, 21.768], [3.926, 4.842, 20.137], [5.227, 4.739, 18.502], [8.194, 5.415, 15.512], [10.262, 5.778, 16.576], [10.295, 10.162, 21.958], [6.303, 0.494, 18.542], [1.35, 4.908, 19.918], [5.043, 10.162, 21.962], [6.519, 6.661, 23.342], [2.56, 1.415, 23.726], [5.372, 8.411, 23.774], [10.327, 8.915, 18.324], [9.182, 1.412, 22.242], [8.876, 1.311, 20.177], [2.517, 3.166, 21.766], [7.77, 6.666, 21.756], [2.277, 9.825, 16.119], [1.429, 6.198, 17.637], [2.56, 8.414, 23.723], [3.932, 8.412, 22.252], [3.803, 8.335, 20.083], [7.704, 10.204, 19.715], [5.372, 4.912, 23.774], [7.811, 8.413, 23.711], [6.478, 6.26, 18.554], [0.166, 2.457, 16.469], [7.108, 0.302, 16.795], [0.118, 8.411, 23.771], [5.043, 3.162, 21.962], [7.073, 0.101, 12.142], [6.519, 10.161, 23.344], [9.183, 8.412, 22.241], [9.308, 4.104, 17.267], [3.379, 3.643, 17.948], [8.651, 10.006, 17.91], [5.044, 6.661, 21.96], [3.93, 4.912, 22.253], [2.517, 10.168, 21.767], [0.684, 6.496, 14.882], [3.348, 1.904, 12.494], [7.413, 5.672, 9.824], [8.919, 5.108, 20.155], [6.268, 9.081, 16.452], [4.014, 1.925, 16.385], [2.968, 5.166, 16.445], [0.543, 9.047, 16.491], [5.232, 8.228, 18.18], [9.335, 7.04, 17.93], [3.48, 8.184, 10.159], [4.322, 5.899, 12.499], [8.573, 1.898, 16.514], [1.081, 4.15, 16.09], [7.298, 6.841, 14.409], [3.309, 1.396, 20.04], [8.249, 7.605, 10.229], [8.945, 3.221, 19.31], [1.333, 8.206, 19.515]]}, "run_times": ["melt and quench of 2 cells with the learned potential PET-MAD, 64 runs (162 atoms): 2,066 to 5,110 s each on 4 vCPUs (AMD EPYC, Intel Xeon).", "r²SCAN relaxation in VASP, 114 runs (162 atoms): 1,235 to 19,064 s each on 16 vCPUs (AMD EPYC, Intel Xeon).", "HSE06 single point in VASP, 3 runs (162 atoms): 1,603 to 1,974 s each on 16 vCPUs (AMD EPYC)."]}